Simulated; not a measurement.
{"formula": "Pd5InAs", "space_group": "P4/mmm", "property": "Seebeck coefficient against doping and temperature", "of": {"carriers": "holes"}, "method": {"name": "Boltzmann equation at a constant relaxation time, on r²SCAN's bands with spin–orbit coupling", "program": "The DFT code and BoltzTraP2 26.3.1", "known_error": "In our tests on six undoped semimetals at 300 K, it had the wrong sign in four, and missed the measured coefficients by 9 to 177 μV/K. In later tests with the DFT code on ScAs and WSi₂, whose bands overlap by over 1 eV, it had the right signs, and missed their small coefficients by up to 7 μV/K. Our only test on a doped crystal whose bands overlap by over 0.1 eV in r²SCAN was Cu₃SbSe₄, which is really a semiconductor, and there it missed measured coefficients by up to 340 μV/K."}, "notes": ["Each mass is that of one parabolic band with as many holes and the same conductivity or Seebeck coefficient. Those are of the holes alone, and count the undoped crystal's own among them.", "The values without an axis are for grains of all orientations side by side.", "While one sign of carrier conducts, the coefficient depends on how the relaxation time changes with energy, and not on its length. The second set of values has scattering in proportion to the density of states, which in doped crystals missed measurements by more, nearly always falling short, and sometimes had the wrong sign. Among undoped semimetals it had the measured sign in CoSi, NbP, NbAs, TaAs and ScAs, but on r²SCAN's bands not in Fe₂VAl.", "Doping only moves the Fermi level in the static crystal's bands, which is crude at 10²¹ per cm³. Phonon drag and polarons are left out, and whether the crystal can be so doped or so heated isn't calculated."], "caution": "Some of these results are doubtful; see the notes after them.", "structure": {"cell": {"a": 4.01, "c": 7.035}, "sites": [["Pd", "1a", 0, 0, 0], ["Pd", "4i", 0, 0.5, 0.2881], ["In", "1c", 0.5, 0.5, 0], ["As", "1b", 0, 0, 0.5]], "relaxed_in": "r²SCAN", "starting_structure": "a calculated one from the Materials Project"}, "values": {"net_doping_per_cm3": [1e+18, 1e+19, 1e+20, 1e+21], "seebeck_coefficient_microvolt_per_K": {"300 K": [-2, -1, -1, 4], "600 K": [-1, -1, 0, 8], "900 K": [0, 0, 1, 12]}, "seebeck_coefficient_with_scattering_by_density_of_states_microvolt_per_K": {"300 K": [5, 5, 5, 4], "600 K": [12, 12, 11, 6], "900 K": [15, 15, 15, 9]}, "seebeck_coefficient_by_axis_microvolt_per_K": {"a": {"300 K": [-2, -1, -1, 5], "600 K": [-1, -1, 0, 9], "900 K": [0, 0, 1, 13]}, "c": {"300 K": [-2, -2, -1, 3], "600 K": [-1, -1, 0, 6], "900 K": [0, 0, 1, 9]}}, "conductivity_over_relaxation_time_1e18_per_ohm_m_s": {"300 K": [220, 220, 220, 220], "600 K": [220, 220, 220, 220], "900 K": [230, 230, 230, 230]}, "conductivity_over_relaxation_time_by_axis_1e18_per_ohm_m_s": {"a": {"300 K": [190, 190, 190, 190], "600 K": [190, 190, 190, 200], "900 K": [200, 200, 200, 210]}, "c": {"300 K": [270, 270, 270, 270], "600 K": [270, 270, 270, 270], "900 K": [280, 280, 280, 280]}}, "undoped_seebeck_coefficient_microvolt_per_K": {"300 K": -2, "600 K": -1, "900 K": 0}, "undoped_seebeck_coefficient_with_scattering_by_density_of_states_microvolt_per_K": {"300 K": 5, "600 K": 12, "900 K": 15}, "undoped_seebeck_coefficient_by_axis_microvolt_per_K": {"a": {"300 K": -2, "600 K": -1, "900 K": 0}, "c": {"300 K": -2, "600 K": -1, "900 K": 0}}, "undoped_conductivity_over_relaxation_time_1e18_per_ohm_m_s": {"300 K": 220, "600 K": 220, "900 K": 230}, "undoped_conductivity_over_relaxation_time_by_axis_1e18_per_ohm_m_s": {"a": {"300 K": 190, "600 K": 190, "900 K": 200}, "c": {"300 K": 270, "600 K": 270, "900 K": 280}}, "undoped_carriers_of_each_sign_per_cm3": {"300 K": 1.7e+21, "600 K": 1.8e+21, "900 K": 1.9e+21}, "fermi_level_below_the_valence_band_top_eV": {"300 K": [1.02, 1.02, 1.03, 1.13], "600 K": [1.02, 1.02, 1.03, 1.13], "900 K": [1.02, 1.03, 1.03, 1.13]}, "conductivity_mass_in_electron_masses": {"300 K": [0.38, 0.38, 0.38, 0.4], "600 K": [0.38, 0.38, 0.38, 0.4], "900 K": [0.38, 0.38, 0.38, 0.4]}, "seebeck_mass_in_electron_masses": {"300 K": [0.41, 0.41, 0.44, 0.76], "600 K": [0.49, 0.5, 0.52, 0.75], "900 K": [0.57, 0.57, 0.58, 0.76]}, "highest_power_factor_over_relaxation_time_1e10_W_per_m_K2_s": {"300 K": 0.35, "600 K": 1.5, "900 K": 3.2}, "doping_at_that_power_factor_per_cm3": {"300 K": 1e+21, "600 K": 1e+21, "900 K": 1e+21}, "seebeck_coefficient_at_that_power_factor_microvolt_per_K": {"300 K": 4, "600 K": 8, "900 K": 12}, "overlap_of_these_bands_eV": 1.89}, "ground_state": {"method": "r²SCAN", "program": "dft", "energy_above_hull_meV_per_atom": 0, "magnetic_order": "none"}, "notes_on_the_results": {"notes": ["The undoped crystal's own electrons and holes change the coefficient by 10 μV/K or more up to 10²⁰ per cm³ at 300 K, up to 10²¹ at 600 K and up to 10²¹ at 900 K, and the second set's often at heavier doping and lower temperature too. Those values, of which some even have their sign reversed, hang on the overlap, and on giving electrons and holes the same relaxation time. r²SCAN can close a real gap.", "The bands have an overlap of 1.89 eV, against an overlap of 1.91 eV without spin–orbit coupling. A narrow gap or an overlap can change much with the method, and these results with it.", "Within 0.3 eV of their top, the valence bands have maxima at a point near k = (0, 0, 0.33) (2 valleys). Here k is in the reciprocal axes of the conventional cell. Valleys with a barrier of under 15 meV between them count as one.", "BoltzTraP2 interpolated the bands from 820 k-points that symmetry leaves distinct, and misses further points in and around the overlap by about 9 meV.", "If the real crystal has a gap, even HSE06 may leave it too narrow or closed, since the structure was relaxed without one, which can move the bonds that set it.", "The undoped values hang on the overlap, and the coefficient above all on the assumption that electrons and holes have the same relaxation time. At 300 and 600 K the two sets disagree even in its sign, so the bands alone don't settle it.", "The highest power factor is sought among the dopings of 10¹⁷ to 10²¹ per cm³ that give the coefficient the carriers' own sign, and leave the Fermi level within 0.5 eV of the overlap. At 300, 600 and 900 K it is still rising at one of those limits. At 300, 600 and 900 K its coefficient is under 100 μV/K in size, so the carriers' own conduction of heat would leave a poor thermoelectric."]}, "run_times": {"this_property": ["r²SCAN+SOC single point with band energies, 4 runs (7 atoms, 432 k-points): from 15 s (bands at 50 k-points) to 40 s (bands at 274 k-points) on 16 vCPUs (AMD EPYC), summing to 1.9 min.", "BoltzTraP2, band interpolation and Boltzmann transport (7 atoms, 13 bands, 820 irreducible k-points): 33 s on 4 vCPUs (AMD EPYC).", "BoltzTraP2, band interpolation and search for valleys (7 atoms, 13 bands, 820 irreducible k-points): 28 s on 4 vCPUs (AMD EPYC).", "Together these used 34 vCPU-minutes."]}}